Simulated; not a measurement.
{"formula": "CaNb2O6", "space_group": "Pbcn", "property": "the electronic and static permittivities, Born charges and optical vibrations at Γ", "method": {"name": "the dielectric response, starting from the crystal as relaxed in PBE", "program": "our DFT code", "run_in": "PBE", "as_run": ["Our DFT code calculated the response to a field and the vibrations at Γ by perturbation theory in PBE, for the relaxed crystal."], "by_quantity": ["birefringence: PBE, of the electrons alone, at long wavelengths; in size", "refractive index: PBE, of the electrons alone, at long wavelengths"], "in_general": "Perturbation theory gives the electronic permittivity and, except in most magnets, the Born charges. Where it can't take the ground state's functional, another stands in. Harmonic vibrations give the ions' part. Against measurements, r²SCAN's electronic permittivity was typically 5% off (HSE06's 2%), at worst 31% high or 66% low, and the top frequency 3%. Across 120 crystals, r²SCAN's static permittivity was typically 4% off below 20, and 21% above. Our DFT code gives the electrons' response and force constants. A repeat uses VASP. Our own scripts take slopes where runs give only forces or Berry phases, impose symmetry and sum rules, find the modes, and apply Gonze and Lee's formulas."}, "notes": ["Our DFT code calculated the response to a field and the vibrations at Γ by perturbation theory in PBE, for the relaxed crystal."], "values": {"electronic_permittivity": 4.63, "static_permittivity": 21.6, "refractive_index": 2.152, "birefringence": 0.15, "lowest_optical_vibration_at_Γ_in_cm⁻¹": 52, "highest_vibration_at_Γ_without_the_longitudinal_shift_in_cm⁻¹": 875, "highest_vibration_at_Γ_with_the_longitudinal_shift_in_cm⁻¹": 875}, "structure": {"cell": {"a": 15.088, "b": 5.92, "c": 5.242}, "sites": [["Ca", "4c", 0, 0.2136, 0.25], ["Nb", "8d", 0.1655, 0.3162, 0.7108], ["O", "8d", 0.0876, 0.1079, 0.6029], ["O", "8d", 0.1022, 0.4253, 1.0076], ["O", "8d", 0.244, 0.357, 0.3872]], "relaxed_in": "PBE", "starting_structure": "a measured one from the Crystallography Open Database"}, "notes_on_the_results": {"notes": ["Electronic permittivity ε∞, with the ions held: 4.40 along a, 4.44 along b and 5.05 along c, with a mean of 4.63. Well below the gap and above the vibrations, the mean gives a refractive index of 2.152, and the birefringence is 0.150.", "Born charges in e, as means over directions: Ca +2.99 (principal values +2.54, +2.57 and +3.86), Nb +5.63 (principal values +4.39, +5.73 and +6.75), O1 −2.09 (principal values −3.77, −1.44 and −1.06), O2 −2.54 (principal values −4.23, −2.16 and −1.23), O3 −2.49 (principal values −4.58, −2.14 and −0.75).", "Static permittivity, with the ions free and the cell held: 19.3 along a, 18.8 along b and 26.9 along c, with a mean of 21.6. Of the 17.0 that the ions add to the mean, 2.27 comes from the vibration at 220 cm⁻¹ (kinetic energy 50% O and 47% Nb), 2.13 from that at 226 cm⁻¹ (45% O, 31% Ca and 24% Nb) and 1.65 from that at 121 cm⁻¹ (52% O and 43% Ca). The lowest vibration that adds 0.1 or more is at 105 cm⁻¹ (44% O, 37% Nb and 19% Ca), and adds 0.60. The polar vibrations' mean frequency, weighted by what each adds and taken over inverse squares, is 199 cm⁻¹.", "Optical vibrations at Γ, without the longitudinal shift, run from 52 to 875 cm⁻¹, and number 105. The lowest one's kinetic energy is 65% Nb and 34% O, and the highest one's 85% O and 15% Nb. With the field that a long polar wave brings, the polar vibrations reach 874 cm⁻¹ at most, so the highest frequency is still the 875 of one that isn't polar."]}, "run_times": {"this_calculation": ["Our DFT code, PBE DFPT Γ-point phonons, permittivity and Born charges with their ground state (36 atoms, 24 k-points, 96-point k-mesh for the field's response in a reduced basis): 7.0 min on 16 vCPUs (AMD EPYC)."]}}